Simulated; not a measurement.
{"series": "Substitutes for Ga, and its vacancy, at the 90° Shockley partial (Ga core; double period) in GaP", "what_changes": "the defect", "about": "These values are gathered from the members' own records, and the series may have further members that aren't given here. A pair of members is compared in the methods that have both. The methods disagree on it if two put it in opposite orders, each by more than any stated margin, and it's otherwise too close to tell if one is within that margin. Signs are counted likewise. A percentage is null where the mean size is within the margin. Agreement between methods doesn't show that they're right.", "quantities": [{"quantity": "the binding energy at the best place found, with the Fermi level at mid-gap unless a note says otherwise, in eV (positive for attraction)", "methods_and_checks": ["Plane-wave PAW DFT, on periodic arrays of dislocations 1 to 4 nm apart. r²SCAN relaxed the structures, and the other methods are single points. This kind of calculation missed its small check against measurements. In Si, r²SCAN binds neutral O 44% and neutral B 90% more strongly than measured, and neutral Au 53% more weakly, though measurements average over sites. A weaker check of sites, mostly against images of nitride alloys, passed with 9 of 10: in eight cases in GaN, AlN and diamond (four from one experiment) r²SCAN puts the solute on the observed side of the core, as its size alone would, and in GaN it picks the dislocation that gathers more Al, but not the one that gathers more Mg. Binding energies in other hosts, and the charge levels, are unchecked."], "members": [{"member": "vacancy", "note": "Its charge is +1 at the core and −2 in the perfect crystal. Its record lists doubts.", "r²SCAN": 1.85, "HSE06": 2.38, "dielectric-dependent r²SCAN hybrid": 2.05}, {"member": "Be", "note": "Its charge is +1 at the core and −1 in the perfect crystal. Its record lists doubts.", "HSE06": 0.08, "dielectric-dependent r²SCAN hybrid": 0.0}, {"member": "B", "HSE06": 0.54, "dielectric-dependent r²SCAN hybrid": 0.54}, {"member": "C", "note": "Its charge is +1 at the core and +1 in the perfect crystal. The guest has left its site and is bonded to Ga, as when it changes places with a neighbour, both at the core and in the perfect crystal. Its record lists doubts.", "HSE06": 1.97, "dielectric-dependent r²SCAN hybrid": 1.99}, {"member": "Mg", "note": "Its charge is −1 at the core and −1 in the perfect crystal. Its record lists doubts."}, {"member": "Al", "r²SCAN": 0.05, "HSE06": 0.04, "dielectric-dependent r²SCAN hybrid": 0.05}, {"member": "Si", "note": "Its charge is +1 at the core and +1 in the perfect crystal. Its record lists doubts."}, {"member": "P", "note": "Its charge is +2 at the core and +1 in the perfect crystal. Its record lists doubts.", "r²SCAN": 1.87, "HSE06": 2.06, "dielectric-dependent r²SCAN hybrid": 1.98}, {"member": "Ti", "r²SCAN": 0.53, "dielectric-dependent r²SCAN hybrid": 0.54}, {"member": "Cr", "note": "Its charge is +1 at the core and −1 in the perfect crystal. Its record lists doubts."}, {"member": "Mn", "note": "Its charge is −1 at the core and −1 in the perfect crystal. Its record lists doubts."}, {"member": "Ni", "note": "Its charge is 0 at the core and −1 in the perfect crystal. Its record lists doubts.", "HSE06": 0.57, "dielectric-dependent r²SCAN hybrid": 0.47}, {"member": "Cu", "note": "Its charge is 0 at the core and −2 in the perfect crystal.", "r²SCAN": 0.53, "HSE06": 0.81, "dielectric-dependent r²SCAN hybrid": 0.66}, {"member": "Zn", "note": "Its charge is +1 at the core and −1 in the perfect crystal. Its record lists doubts.", "dielectric-dependent r²SCAN hybrid": 0.01}, {"member": "Ge", "note": "Its charge is +1 at the core and +1 in the perfect crystal. Its record lists doubts.", "r²SCAN": 0.97, "HSE06": 0.99, "dielectric-dependent r²SCAN hybrid": 1.0}, {"member": "As", "note": "Its charge is +2 at the core and +1 in the perfect crystal. Its record lists doubts."}, {"member": "Cd", "note": "Its charge is +1 at the core and −1 in the perfect crystal. Its record lists doubts.", "r²SCAN": 0.05}, {"member": "In", "r²SCAN": 0.32, "HSE06": 0.3, "dielectric-dependent r²SCAN hybrid": 0.32}, {"member": "Sn", "note": "Its charge is +1 at the core and +1 in the perfect crystal. Its record lists doubts.", "r²SCAN": 0.94, "HSE06": 0.96, "dielectric-dependent r²SCAN hybrid": 0.97}, {"member": "Au", "note": "Its charge is 0 at the core and −2 in the perfect crystal.", "r²SCAN": 1.16, "HSE06": 1.36, "dielectric-dependent r²SCAN hybrid": 1.26}]}]}